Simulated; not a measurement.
{"formula": "Zr5Te8", "space_group": "C2/m", "property": "surface energy and work function", "of": {"face": "(0 0 1)", "terminations": ["Te, with Te at 0.08 Å and 2 Zr at 1.19 Å beneath it as cut", "2 Te, with Zr at 1.11 Å beneath it as cut"]}, "method": {"name": "r²SCAN+rVV10 on a slab", "program": "dft", "known_error": "In our r²SCAN tests, work functions were 0.2 eV too low on average and up to 0.7 (37 faces of 16 crystals), and five elements' mean surface energies within 21% of measurement; compounds' are untested."}, "notes": ["The surface stress is rough: in our test on one face of a metal, it went from 0.8 to 1.9 N/m with the mesh and the thickness.", "The cut breaks 9.2 Zr–Te (2.89 to 2.96 Å) bonds per nm², for the two new faces together.", "The slab's two sides differ, so its energy and stress are their means, and any pair of numbers is in the order of the terminations.", "The slab is bare and stoichiometric. A learned potential (PET-OMat) chose its cut and starting positions, from which r²SCAN+rVV10 relaxed it, with its middle held. A reconstruction may have been missed, and no other thickness was tried.", "The values leave out spin–orbit coupling."], "caution": "Some of these results are doubtful; see the notes after them.", "structure": {"cell": {"a": 13.466, "b": 8.057, "c": 9.659, "beta": 133.83}, "sites": [["Zr", "2a", 0, 0, 0], ["Zr", "4h", 0, 0.2675, 0.5], ["Zr", "4i", 0.2503, 0, 0.0132], ["Te", "4i", 0.0475, 0, 0.3413], ["Te", "4i", 0.4513, 0, 0.6706], ["Te", "8j", 0.2037, 0.2603, 0.1726]], "relaxed_in": "r²SCAN+rVV10", "starting_structure": "a guess, made by putting other elements into another crystal's structure, and relaxing or resizing it with learned potentials", "slab": {"atoms": 26, "thickness_A": 13.9, "surface_cell": {"a": 7.85, "b": 7.85, "gamma": 118.2}}}, "values": {"mean_surface_energy_J_per_m2": 0.74, "work_function_eV": [5.01, 4.32], "mean_tensile_surface_stress_averaged_over_directions_N_per_m": 0.6, "outer_atoms_move_out_from_slab_middle_A": [{"Te": 0.18}, {"Te": 0.07}]}, "ground_state": {"method": "r²SCAN+rVV10", "program": "dft", "energy_above_hull_meV_per_atom": 0, "magnetic_order": "none"}, "notes_on_the_results": {"notes": ["Relaxing moves Te atoms by up to 1.0 Å, so the values are of a face that has rearranged, and may no longer end as it was cut.", "Another cut of this face gives 0.79 J/m², as the mean of its two sides."]}, "run_times": {"this_property": ["The learned potential PET-OMat, first guess at the structure, which DFT may not use (13 atoms): 10 s on 4 vCPUs (AMD EPYC).", "The learned potential PET-OMat, screening and relaxations of candidate slabs, 3 runs (at most 112 atoms): from 90 s (1 face) to 6.2 min (14 faces) on 16 vCPUs (AMD EPYC), summing to 9.8 min.", "r²SCAN+rVV10 relaxation in a fixed cell, 5 runs (cell with vacuum): from 41 s (26 atoms, 25 k-points, 5 steps) to 1.9 min (52 atoms, 15 k-points, 5 steps) on 16 vCPUs (AMD EPYC), summing to 5.0 min.", "r²SCAN+rVV10 single point, 9 runs: from 20 s (13 atoms, 490 k-points) to 94 s (52 atoms, 28 k-points, cell with vacuum) on 16 vCPUs (AMD EPYC), summing to 7.2 min.", "Together these used 5.9 vCPU-hours.", "These runs were for 5 cuts of its faces together."]}}